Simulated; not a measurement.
{"formula": "AgAuZn2", "space_group": "P4/mmm", "property": "relaxed structure and formation energy", "method": {"name": "r²SCAN", "program": "dft", "known_error": "On alloys and other crystals with few anions or none in our tests, it missed measured formation enthalpies by 0.05 eV per atom and volumes by 1.5% on average. Its competing phases and elements may have used any of our builds. Put on one zero, their energies agreed within 0.13 meV per atom in nine of ten, but about one magnetic run in fifty ended in another state."}, "notes": ["A learned potential took the relaxation's first steps, and DFT finished it. No distortion of lower symmetry was looked for, except any that an order of spins or orbitals brings, so the crystal may be unstable against one.", "The values with spin–orbit coupling rest on a further run, with no atom moved. All the others leave it out.", "The hull is built from a list of measured and predicted phases of these elements, in the same method. Most of those were relaxed by a learned potential and then loosely by DFT, which in a few left the potential's cell as it was.", "In our tests the cohesive energies of 22 transition metals missed by 0.4 eV per atom on average, and a compound carries its elements' errors in proportion.", "The states at the Fermi level are averaged over about 0.1 eV.", "The formation energy is relative to fcc Ag, fcc Au and hcp Zn."], "structure": {"cell": {"a": 4.288, "c": 3.382}, "sites": [["Ag", "1a", 0, 0, 0], ["Au", "1c", 0.5, 0.5, 0], ["Zn", "2e", 0, 0.5, 0.5]], "relaxed_in": "r²SCAN", "before_relaxation": {"source": "a calculated one from the Open Quantum Materials Database", "space_group": "P4/mmm", "cell": {"a": 4.334, "c": 3.435}, "sites": [["Ag", "1a", 0, 0, 0], ["Au", "1c", 0.5, 0.5, 0], ["Zn", "2e", 0, 0.5, 0.5]]}}, "values": {"formation_energy_eV_per_atom": -0.139, "energy_above_hull_meV_per_atom": 19, "cohesive_energy_eV_per_atom": 2.45, "band_gap_eV": 0.0, "states_at_fermi_level_per_eV_per_atom": 0.23, "unenhanced_sommerfeld_coefficient_mJ_per_K2_per_mol_of_atoms": 0.55, "density_g_per_cm3": 11.63, "volume_Å3_per_atom": 15.55, "magnetic_order": "none", "formation_energy_with_spin_orbit_eV_per_atom": -0.145, "band_gap_with_spin_orbit_eV": 0.0, "states_at_fermi_level_with_spin_orbit_per_eV_per_atom": 0.24, "dimensions_of_bonding": 3, "is_polar": false, "nearest_neighbours_Å": {"Ag–Zn": 2.73, "Au–Zn": 2.73}, "neighbours": {"Ag": "8 Zn at 2.73 Å and 4 Au at 3.03 Å", "Au": "8 Zn at 2.73 Å and 4 Ag at 3.03 Å", "Zn": "4 Ag at 2.73 Å, 4 Au at 2.73 Å and 4 Zn at 3.03 Å"}, "shortest_distances_of_other_pairs_Å": {"Ag–Ag": 3.38, "Au–Au": 3.38}, "lowest_mixture_of_other_formulas": [{"formula": "AgAuZn", "space_group": "P6_3/mmc", "share_of_atoms": 0.45, "formation_energy_eV_per_atom": -0.169, "structure_is_by_analogy": true}, {"formula": "AuZn3", "space_group": "Pm-3n", "share_of_atoms": 0.4, "formation_energy_eV_per_atom": -0.18, "structure_is_from": "the Materials Project"}, {"formula": "Ag2Zn", "space_group": "P-62m", "share_of_atoms": 0.15, "formation_energy_eV_per_atom": -0.038, "structure_is_from": "Alexandria"}], "energy_above_that_mixture_meV_per_atom": 14}, "measured": ["Measured on Zn2AgAu (Fm-3m): volume 15.60 Å³/atom (diffraction)."], "notes_on_the_results": {"notes": ["The crystal lies 19 meV per atom above another structure of this formula, a measured one (COD 2310025) in space group Fm-3m. That structure has a formation energy of −0.158 eV per atom and 15.6 Å³ per atom, and is listed with 4 atoms in its primitive cell. On its own mesh of k-points, that structure's gap is zero in r²SCAN.", "No lower state came from starting with parallel spins."]}, "run_times": {"relaxation_and_ground_state": ["The learned potential PET-MAD, first guess at the structure, which DFT may not use (4 atoms): 8 s on 4 vCPUs (Intel Xeon).", "r²SCAN single point, 4 runs (4 atoms): from 6 s (490 k-points, light settings) to 8 s (490 k-points, spin-polarised, light settings) on 4 vCPUs (Intel Xeon), summing to 29 s.", "r²SCAN relaxation (4 atoms, 588 k-points, 10 steps): 18 s on 4 vCPUs (Intel Xeon).", "r²SCAN relaxation (4 atoms, 3,380 k-points, 9 steps): 19 s on 16 vCPUs (Intel Xeon).", "r²SCAN single point with band energies (4 atoms, 686 k-points, bands at 312 k-points): 14 s on 4 vCPUs (Intel Xeon).", "r²SCAN single point with density of states (4 atoms, 2,662 k-points): 17 s on 4 vCPUs (Intel Xeon).", "r²SCAN+SOC single point with density of states (4 atoms, 2,662 k-points): 14 s on 16 vCPUs (Intel Xeon).", "Together these used 15 vCPU-minutes."]}}